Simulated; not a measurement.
{"formula": "C12H8CuI2N2O4", "space_group": "P2_1/c", "property": "band gap and magnetic moments under pressure", "method": {"name": "r²SCAN+rVV10, from cells of slightly less and more volume with the shape and atoms relaxed, at 0 K", "program": "dft", "known_error": "In our tests of r²SCAN on nine mostly stiff crystals without moments, the gap's dE/d ln V was on average 1.0 eV from the measured one and its dE/dP 7 meV per GPa, though a soft crystal's error per GPa can be many times that, and those tests say nothing of a magnet's slopes."}, "notes": ["Its molecules, chains or layers are only weakly bound to one another, so the modulus, and any slope per GPa, is rough.", "The slopes leave out spin–orbit coupling, which can change them.", "The remaining notes are on the crystal's structure and ground state.", "r²SCAN binds monovalent Cu in oxides too weakly against divalent Cu and the metal, by about 0.1 eV for each Cu atom in our test against measurement. So it makes Cu₂O unstable against CuO and Cu, though the real one is stable. r²SCAN binds monovalent Cu in halides too weakly against divalent Cu and the metal, by 0.3 to 0.5 eV for each Cu atom in our tests against measurement. So it makes the real CuCl, CuBr and CuI unstable, and halides with less Cu too stable.", "Without a U, the gap in r²SCAN+rVV10 of a compound with moments on an open d shell can be several times too narrow.", "r²SCAN+rVV10 can choose the wrong magnetic order, or give one to a crystal that really has none."], "caution": "Some of these results are doubtful; see the notes after them.", "structure": {"cell": {"a": 5.562, "b": 12.616, "c": 11.995, "beta": 115.76}, "sites": [["N", "4e", 0.0526, 0.0949, 0.8828], ["H", "4e", 0.3171, 0.7309, 0.8753], ["H", "4e", 0.3458, 0.5863, 0.7399], ["H", "4e", 0.4567, 0.1111, 0.9956], ["H", "4e", 0.5202, 0.2533, 0.8674], ["Cu", "2a", 0, 0, 0], ["C", "4e", 0.1046, 0.246, 0.2364], ["C", "4e", 0.1281, 0.1552, 0.1612], ["C", "4e", 0.1412, 0.7056, 0.7949], ["C", "4e", 0.1589, 0.6261, 0.7196], ["C", "4e", 0.2916, 0.1389, 0.9119], ["C", "4e", 0.3252, 0.2184, 0.8405], ["O", "4e", 0.0901, 0.6249, 0.4276], ["O", "4e", 0.3484, 0.113, 0.186], ["I", "4e", 0.2013, 0.5439, 0.1007]], "relaxed_in": "r²SCAN+rVV10", "starting_structure": "a measured one from the Crystallography Open Database"}, "values": {"gap_slope_with_pressure_meV_per_GPa": -29.0, "gap_slope_with_log_volume_eV": 0.44, "least_direct_gap_slope_with_log_volume_eV": 0.32, "log_moment_slope_with_log_volume": null, "hydrostatic_bulk_modulus_GPa": 15.1}, "ground_state": {"method": "r²SCAN+rVV10", "program": "dft", "energy_above_hull_meV_per_atom": 254, "band_gap_eV": 1.77, "band_gap_with_spin_orbit_eV": 1.76, "magnetic_order": "antiferromagnetic", "kind_of_order_is_decided_in_this_method": false}, "notes_on_the_results": {"notes": ["With 2% less and more volume (steps of 0.02 in ln V), and the shape and atoms relaxed, in the same magnetic order, the pressure changes by +0.32 and −0.29 GPa, which is a bulk modulus of 15.1 GPa. Each 1% of volume changes a by 1.24%, b by −0.25% and c by 0.53%, and the angles too.", "The r²SCAN+rVV10 gap changes by −9 meV when squeezed and by +8 meV when stretched, so dE/d ln V is 0.44 eV and dE/dP is −29.0 meV per GPa.", "The least direct gap changes by −7 meV when squeezed and by +6 meV when stretched, so its dE/d ln V is 0.32 eV and its dE/dP is −21.1 meV per GPa.", "The moments are too weak for a slope, at 0.042 μB per atom. From the squeezed cell to the stretched one, the integral of the spin density's size is 0.042, 0.042 and 0.042 μB per atom.", "A slope of under 1 eV in the volume is within the method's error, so even its sign is unsure.", "The remaining notes are on the crystal's structure and ground state.", "The magnetic order is undecided, since the lowest states are too close to rank with confidence."]}, "run_times": {"this_property": ["r²SCAN+rVV10 relaxation in a fixed cell, 9 runs (58 atoms, 63 k-points, spin-polarised): from 2.2 min (5 steps) to 15 min (7 steps) on 16 vCPUs, summing to 49 min.", "r²SCAN+rVV10 single point with band energies, 3 runs (58 atoms, 63 k-points, bands at 45 k-points, spin-polarised): 68 to 79 s each on 16 vCPUs (AMD EPYC), summing to 3.6 min.", "Together these used 14 vCPU-hours."]}}